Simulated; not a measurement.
{"what": "the O 1s and Hf 4f XPS lines at a defect", "defect": "interstitial O", "place": "4.1 Å from the electrode's outer plane at interface 1, in the monoclinic HfO₂", "stack": "monoclinic HfO₂(010) between TiN(001) electrodes", "series": ["XPS lines: Interstitial O, in a stack of monoclinic HfO₂(010) between TiN(001) electrodes, by its depth"], "model": "The clean cell has 288 atoms and an area of 107 Å², with sides of 10.6 and 10.7 Å. It repeats the electrode and the oxide with no vacuum, so it's a shorted capacitor with two interfaces, whose outer planes of metal are 21.5 Å apart. The electrode is 5 atomic planes of rock-salt TiN(001). It's strained by +2.5% and −3.0% in the plane, to fit the oxide, which has r²SCAN's lattice. The oxide has its exact formula, with no further oxygen for the electrode. From interface 1 to 2, its planes of 8 cations have 12, 12, 16, 16, 16, 16, 13 and 11 O atoms before, between and after them. The electrode has drawn O outwards, so that the oxide's outer layers are rebuilt and have O vacancies of their own. The learned potential PET-MAD annealed its faces from 2200 K, with springs that kept the electrode whole and the layers from mixing. r²SCAN took the lowest of 3 such stacks, tried 14 local disturbances on it (none of the last round lowered it by over 0.06 eV), and relaxed its atoms and period. It is one model, and a real interface has many structures. ", "method": "XPS binding energies by ΔSCF in VASP 6.6.1, with plane waves to 420 eV and PAW potentials, in the meta-GGA r²SCAN, the meta-GGA LAK and the GGA PBEsol, each self-consistent. A binding energy is the total energy with one core electron taken from one atom, less the ground state's, with the atoms held. The valence electrons relax about the hole. The hole is spherical and has no spin, and the other core electrons are frozen, so there are no multiplets, spin–orbit splittings, satellites or widths. The structures were relaxed beforehand in our DFT code's r²SCAN. The runs have the one k-point (¼, ¼, 0), 0.2 eV of Gaussian smearing and no spin. The electron goes to the Fermi level, so the cell stays neutral. The hole's periodic images are removed by this study's own model of a Gaussian charge between grounded plates, with the oxide's calculated optical permittivity. The metal's electrons screen the hole, partly on its own atom, whose gain is counted in the bands within about 1 eV of the Fermi level. Holes are made only in the metal and within about 5.5 Å of it, since in so small a cell a further one and its images can pull the oxide's conduction band down to the Fermi level. The defect has the lowest form that a search found near its site, from starts that were built by rule or proposed by learned potentials. It's named as it was built, and its bonds show what it became. Only a few of the added and near atoms have a hole. Most near ones were picked for a bond to an added atom or for the largest change of their potential in our DFT code, so they aren't typical. The Fermi level sets its charge. Its own images are removed by that model too, with the static permittivity and a charge that is fitted to the far atoms' levels. The PAW files are Hf_sv_GW, N, O and Ti_sv. Where mixing didn't settle, a run went on by direct minimisation, and any error from FEXCP is that first try's.", "known_errors": "Against measurements, this study's HSE06 values (r²SCAN's at metals) were off on average by 0.32 eV (28.4%) in 55 shifts of atoms at interfaces or defects (with the right sign in 50 of the 51 of 0.3 eV or more), 0.33 eV (12.1%) in 16 shifts between layers (with the right sign in 16 of the 16 of 0.3 eV or more) and 0.42 eV (42% of a typical shift of 1 eV) in 38 lines counted from another element's or from a metal's Fermi level. Our marks are 25% with nine right signs in ten for each of the first two groups, and 0.5 eV for the third. By those, the first misses. Without GeO₂'s values, whose miss led us to change Ge's PAW file, the first group was 0.29 eV (26.6%) off, and the first misses. 49 more measured values have no calculated one. A measured peak's assignment to a bonding is itself often inferred, and some were measured on another shell, as Ga's and Ge's 3d. Of the shifts in the first two groups, O's 12 were 0.50 eV (32.1%) off. As a test of the frozen core, HSE06's shifts between gas molecules were set against all-electron ΔSCF in PySCF: O 1s was, on average over 15 shifts, 0.02 eV (1%) off; Hf 4f was, on average over 3 shifts, 0.29 eV (21%) too large. The oxide's binding energies include this model's interface dipole, and are probably too high: against 18 measurements, such stacks' barriers for electrons in our DFT code's HSE06 were 0.8 eV off on average (25%) with oxidised interfaces and 1.3 eV (42%) with stoichiometric ones, mostly too low. In r²SCAN, in two stacks on Ru, a 4 × 4 mesh of k-points lowered the metal's line by 0.12 to 0.13 eV, which can be most of a metal atom's shift, and six of the oxide's by up to 0.06 eV (6% of a shift of 1 eV). In four stacks, twice the area moved eight of the oxide's lines by −0.07 to +0.12 eV. It raised most those whose hole draws part of an electron into the oxide, as happens where the barrier is low. ", "notes": ["With the defect, Hf131 lies 2.7 Å from its own site in the clean stack; 9 bonds beyond the defect's own atoms have formed or broken, so the changes include a rearrangement of the stack.", "The electrode has drawn O outwards, so that the oxide's outer layers are rebuilt and have O vacancies of their own. ", "No value is given where the hole and its periodic images pull an empty level of the oxide down to the Fermi level, and so draw electrons from the metal, which sudden photoemission need not do. That is so in r²SCAN, LAK and PBEsol for Hf254 in the clean stack, Hf156 in the clean stack, Hf253 in the clean stack, Hf155 in the clean stack and Hf155 with the defect.", "A hole within 3.5 Å of the metal can take much of an electron from it. Its value is then that of this well-screened state, which lies up to about 1 eV under the poorly screened one, may hold only part of the line's intensity, and doesn't count in a mean line. That is so in r²SCAN, LAK and PBEsol for Hf131 in the clean stack, and in r²SCAN and LAK for Hf131 with the defect."], "conventions": "A shift is positive where the binding energy is higher, and counts from a layer's mean line in the clean stack: O 1s and Hf 4f from that of the monoclinic HfO₂(010). A mean line is that of the layer's regular inner atoms, with their mean initial state and the mean screening of up to three of them. In the oxide they are those 3 to 5.5 Å from the metal, which screens them more than it would a thick film, and so unevenly that this zero is uncertain by a few tenths of an eV. A shift's initial-state part is that of the core's Kohn–Sham level in the ground state, and its final-state part is the rest, which comes from how the hole is screened. Each binding energy is calculated as a difference from the same line in a gas, and put on an absolute scale by the measured O 1s at 539.9 eV in H₂O (as given in Huang, J. Chem. Theory Comput., 20, 7990, 2024). A shift uses no measured value. Bader charges are our DFT code's, in r²SCAN, without the hole. Atoms keep their numbers in the clean stack. A depth counts from the plane that divides two layers, which an interface's own atoms can lie on either side of. Added atoms follow the last. A change is an atom's binding energy with the defect, less its own in the clean stack. Places in Å count from the defect's centre, with z across the layers.", "mean_lines_of_the_clean_stack": [{"line": "Hf 4f", "layer": "monoclinic HfO₂(010)", "inner_atoms": 9, "of_which_a_hole_counts_in_the_mean": 0, "shift_eV": "the zero", "standard_deviation_of_their_initial_state_shifts_in_PBEsol_eV": 0.33}, {"line": "O 1s", "layer": "monoclinic HfO₂(010)", "inner_atoms": 25, "of_which_a_hole_counts_in_the_mean": 3, "shift_eV": "the zero", "O 1s binding energy from the Fermi level, eV": {"r²SCAN": 531.34, "LAK": 531.37, "PBEsol": 531.31}, "standard_deviation_of_their_initial_state_shifts_in_PBEsol_eV": 0.31, "part of the line that is screening by the other layers, in the continuum model, eV": -0.27}], "the_same_atoms_in_the_clean_stack": [{"atom": "Hf155", "place": "5.4 Å into the monoclinic HfO₂(010) from the electrode's outer plane at interface 1", "bonds_angstrom": {"O151": 2.062, "O145": 2.066, "O171": 2.083, "O141": 2.089, "O163": 2.101, "O167": 2.16}, "bader_charge": 2.7}, {"atom": "Hf131", "place": "2.3 Å into the monoclinic HfO₂(010) from the electrode's outer plane at interface 1", "bonds_angstrom": {"O139": 1.91, "O143": 2.067, "O127": 2.096, "O148": 2.11, "N99": 2.17, "O121": 2.389}, "bader_charge": 2.52, "Hf 4f binding energy from the Fermi level, less that of gaseous HfF₄ from the vacuum, eV": {"r²SCAN": -9.02, "LAK": -8.85, "PBEsol": -9.03}, "its_gain_of_electrons_with_the_hole_in_r²SCAN": 0.51}, {"atom": "O148", "place": "4.3 Å into the monoclinic HfO₂(010) from the electrode's outer plane at interface 1", "bonds_angstrom": {"Hf153": 2.004, "Hf131": 2.11, "Hf160": 2.466}, "bond_angles_degrees": [104, 119, 136], "bader_charge": -1.38, "O 1s shift, eV": {"r²SCAN": 0.14, "LAK": 0.16, "PBEsol": 0.08}, "parts_of_PBEsol's_shift_eV": {"initial_state": 0.29, "final_state": -0.21}, "O 1s binding energy from the Fermi level, eV": {"r²SCAN": 531.48, "LAK": 531.53, "PBEsol": 531.4}, "its_gain_of_electrons_with_the_hole_in_r²SCAN": 0.01}], "with_the_defect": [{"place": "4.1 Å into the monoclinic HfO₂(010) from the electrode's outer plane at interface 1", "new_bonds_angstrom": {"N109–Hf131": 2.54, "O123–Hf131": 2.09, "O128–Hf131": 2.48, "Hf131–O151": 2.23, "Hf131–O289": 1.97, "Hf135–O148": 2.78, "Hf155–O289": 1.92}, "broken_bonds_angstrom": {"N99–Hf131": 4.0, "O121–Hf131": 5.07, "O127–Hf131": 4.6, "Hf131–O148": 3.41}, "atoms_with_a_hole": [{"atom": "O289", "which": "added", "place": "4.1 Å into the monoclinic HfO₂(010) from the electrode's outer plane at interface 1", "bonds_angstrom": {"Hf155": 1.925, "Hf131": 1.967}, "bond_angles_degrees": [111], "bader_charge": -1.23, "O 1s shift, eV": {"r²SCAN": -1.3, "LAK": -1.28, "PBEsol": -1.25}, "parts_of_PBEsol's_shift_eV": {"initial_state": -1.22, "final_state": -0.03}, "O 1s binding energy from the Fermi level, eV": {"r²SCAN": 530.03, "LAK": 530.09, "PBEsol": 530.07}, "its_gain_of_electrons_with_the_hole_in_r²SCAN": 0.0}, {"atom": "Hf155", "which": "bonded to the added O", "place": "5.3 Å into the monoclinic HfO₂(010) from the electrode's outer plane at interface 1", "bonds_angstrom": {"O289": 1.925, "O163": 2.125, "O167": 2.14, "O141": 2.14, "O145": 2.199, "O151": 2.232, "O171": 2.353}, "bader_charge": 2.69}, {"atom": "Hf131", "which": "bonded to the added O", "place": "2.6 Å into the monoclinic HfO₂(010) from the electrode's outer plane at interface 1", "bonds_angstrom": {"O289": 1.967, "O139": 2.016, "O123": 2.094, "O151": 2.231, "O143": 2.247, "O128": 2.484, "N109": 2.537}, "bader_charge": 2.65, "Hf 4f binding energy from the Fermi level, less that of gaseous HfF₄ from the vacuum, eV": {"r²SCAN": -8.42, "LAK": -8.25, "PBEsol": -8.47}, "its_gain_of_electrons_with_the_hole_in_r²SCAN": 0.37, "change_eV": {"r²SCAN": 0.6, "LAK": 0.6, "PBEsol": 0.55}, "parts_of_PBEsol's_change_eV": {"initial_state": 0.14, "final_state": 0.41}}, {"atom": "O148", "which": "3.0 Å from the defect's centre", "place": "4.5 Å into the monoclinic HfO₂(010) from the electrode's outer plane at interface 1", "bonds_angstrom": {"Hf153": 1.972, "Hf160": 2.116, "Hf135": 2.784}, "bond_angles_degrees": [79, 109, 164], "bader_charge": -1.32, "O 1s shift, eV": {"r²SCAN": -0.65, "LAK": -0.63, "PBEsol": -0.65}, "parts_of_PBEsol's_shift_eV": {"initial_state": -0.53, "final_state": -0.12}, "O 1s binding energy from the Fermi level, eV": {"r²SCAN": 530.69, "LAK": 530.74, "PBEsol": 530.67}, "its_gain_of_electrons_with_the_hole_in_r²SCAN": 0.0, "change_eV": {"r²SCAN": -0.79, "LAK": -0.78, "PBEsol": -0.73}, "parts_of_PBEsol's_change_eV": {"initial_state": -0.82, "final_state": 0.09}}], "near_atoms_angstrom": {"O289": [0.0, 0.0, 0.0], "Hf155": [-1.1, 1.04, 1.19], "Hf131": [-1.06, -0.71, -1.5], "O151": [-2.49, -0.39, 0.18], "O139": [0.74, -1.35, -2.15], "O123": [-1.44, 1.3, -1.98], "O152": [2.7, -0.52, 0.3], "O145": [-0.03, 2.76, 0.34], "O163": [-1.33, -0.63, 2.48], "O148": [0.86, -2.82, 0.38], "O167": [0.13, 1.88, 2.73], "O141": [-2.57, 2.26, 0.22], "O175": [1.38, -0.72, 3.1], "Hf135": [2.68, -1.71, -1.42], "Hf160": [2.3, -2.0, 1.69], "O124": [2.98, 0.32, -2.15], "O142": [2.94, 2.3, 0.21]}, "PBEsol's initial-state changes of the near atoms' lines, with no hole, eV": {"Hf155 4f": -0.76, "Hf131 4f": 0.14, "O151 1s": -0.04, "O139 1s": -0.54, "O123 1s": 0.52, "O152 1s": -0.49, "O145 1s": -0.41, "O163 1s": -0.39, "O148 1s": -0.82, "O167 1s": -0.18, "O141 1s": -0.2, "O175 1s": -0.21, "Hf135 4f": -0.07, "Hf160 4f": -0.56, "O124 1s": -0.47, "O142 1s": -0.13}}], "agreement_of_the_functionals_on_the_changes": {"margin": 0.1, "all methods": {"on_each_atom's_sign": {"agree": 2, "disagree": 0}, "on_each_pair's_order": {"agree": 1, "disagree": 0}}, "LAK against r²SCAN": {"on_each_atom's_sign": {"agree": 2, "disagree": 0}, "on_each_pair's_order": {"agree": 1, "disagree": 0}, "mean_difference": 0.005, "mean_absolute_difference_as_percent_of_the_mean_size": 0.7, "mean_absolute_difference_in_changes_between_atoms_as_percent_of_their_mean_size": 0.7}, "PBEsol against r²SCAN": {"on_each_atom's_sign": {"agree": 2, "disagree": 0}, "on_each_pair's_order": {"agree": 1, "disagree": 0}, "mean_difference": 0.005, "mean_absolute_difference_as_percent_of_the_mean_size": 7.9, "mean_absolute_difference_in_changes_between_atoms_as_percent_of_their_mean_size": 7.9}}, "median minutes for one hole on 32 CPUs, with each functional starting from the last one's orbitals": {"PBEsol": 18.6, "r²SCAN": 12.3, "LAK": 22.6}, "run_times": ["single points of the ground state in VASP, in PBEsol, then r²SCAN, then LAK, 2 runs (288 to 289 atoms): 1,974 to 6,211 s each on 32 vCPUs (AMD EPYC).", "single points with a core hole in VASP, in PBEsol, then r²SCAN, then LAK, 13 runs (288 to 289 atoms): 1,418 to 11,278 s each on 32 vCPUs (AMD EPYC, Intel Xeon)."]}